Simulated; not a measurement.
{"formula": "Ag2BiF6", "space_group": "C2/m", "property": "relaxed structure and formation energy", "method": {"name": "r²SCAN", "program": "dft", "known_error": "On oxides and halides in our tests, it missed measured formation enthalpies by 0.07 eV per atom and volumes by 1% on average. Its competing phases and elements may have used any of our builds. Put on one zero, their energies agreed within 0.13 meV per atom in nine of ten, but about one magnetic run in fifty ended in another state."}, "notes": ["A learned potential took the relaxation's first steps, and DFT finished it. No distortion of lower symmetry was looked for, except any that an order of spins or orbitals brings, so the crystal may be unstable against one.", "The values with spin–orbit coupling rest on a further run, with no atom moved and the spins started along c. All the others leave it out. In our tests on four compounds of Pb, formation energies lay 0.12 eV per atom below measured enthalpies on average without the coupling, and 0.03 below with it.", "The hull is built from a list of measured and predicted phases of these elements, in the same method. Most of those were relaxed by a learned potential and then loosely by DFT, which in a few left the potential's cell as it was.", "In our tests the cohesive energies of 22 transition metals missed by 0.4 eV per atom on average, and a compound carries its elements' errors in proportion.", "Without spin–orbit coupling, which lowers free atoms of Tl, Pb, Bi and Po, the cohesive energy is too high.", "A label such as F1 counts that element's sites, in the structure's order.", "The formation energy is relative to fcc Ag, rhombohedral Bi and F₂ molecules.", "r²SCAN can choose the wrong magnetic order, or give one to a crystal that really has none."], "caution": "Some of these results are doubtful; see the notes after them.", "values": {"formation_energy_eV_per_atom": -1.8, "energy_above_hull_meV_per_atom": 70, "cohesive_energy_eV_per_atom": 3.28, "band_gap_eV": 0.35, "gap_is_direct": true, "least_direct_gap_eV": 0.35, "density_g_per_cm3": 5.99, "volume_Å3_per_atom": 16.59, "magnetic_order": "ferromagnetic", "kind_of_order_is_decided_in_this_method": false, "net_moment_μB_per_formula_unit": 1.0, "formation_energy_with_spin_orbit_eV_per_atom": -1.733, "band_gap_with_spin_orbit_eV": 0.34, "dimensions_of_bonding": 3, "is_polar": false, "nearest_neighbours_Å": {"Ag–F": 2.21, "Bi–F": 2.32}, "neighbours": {"Ag": "6 F at 2.21 to 2.41 Å", "Bi": "8 F (2 at 2.32, 2 at 2.35 and 4 at 2.43 Å) [BiF₈ cube]", "F1": "2 Ag at 2.21 and 2.23 Å and 1 Bi at 2.35 Å", "F2": "1 Bi at 2.32 Å and 3 Ag (1 at 2.34 and 2 at 2.41 Å)", "F3": "1 Ag at 2.27 Å and 2 Bi at 2.43 Å"}, "shortest_distances_of_other_pairs_Å": {"Ag–Ag": 3.55, "Ag–Bi": 3.74}, "lowest_mixture_of_other_formulas": [{"formula": "AgBi4F13", "space_group": "I-4", "share_of_atoms": 0.5, "formation_energy_eV_per_atom": -2.462, "structure_is_by_analogy": true}, {"formula": "Ag3F4", "space_group": "I-42d", "share_of_atoms": 0.292, "formation_energy_eV_per_atom": -1.241, "structure_is_by_analogy": true}, {"formula": "AgF2", "space_group": "Pbca", "share_of_atoms": 0.208, "formation_energy_eV_per_atom": -1.328, "structure_is_from": "the Materials Project"}], "energy_above_that_mixture_meV_per_atom": 70}, "structure": {"cell": {"a": 12.197, "b": 4.108, "c": 7.295, "beta": 125.22}, "sites": [["Ag", "4i", 0.1752, 0, 0.6228], ["Bi", "2a", 0, 0, 0], ["F", "4i", 0.0265, 0, 0.7049], ["F", "4i", 0.2109, 0, 0.3397], ["F", "4i", 0.3804, 0, 0.9551]], "relaxed_in": "r²SCAN", "before_relaxation": {"source": "a calculated one from the Alexandria database", "space_group": "C2/m", "cell": {"a": 12.352, "b": 4.18, "c": 7.396, "beta": 125.37}, "sites": [["Ag", "4i", 0.1757, 0, 0.624], ["Bi", "2a", 0, 0, 0], ["F", "4i", 0.0262, 0, 0.7067], ["F", "4i", 0.2106, 0, 0.3368], ["F", "4i", 0.3817, 0, 0.9552]]}}, "notes_on_the_results": {"notes": ["Another state ties with parallel spins, which are shown by convention.", "In a separate calculation of its elastic constants at 0 K, a strain lowered the structure's energy, so it came out mechanically unstable. These values are for it undistorted.", "Through its 6 F, Ag shares edges with 3 Ag and 3 Bi, and corners with 2 Ag (Ag–F–Ag 117°) and 1 Bi. Through its 8 F, Bi shares edges with 6 Ag and 2 Bi, and corners with 2 Ag.", "Another structure of this formula, one from Alexandria in space group P4_2/mnm, lies 5 meV per atom below the crystal, which counts as a tie, and has nearly the same volume.", "The magnetic order is undecided, since the lowest states are too close to rank with confidence.", "The gap depends on the order: in r²SCAN and on the same k-points, another state, with opposed spins and no net moment, has a gap that is 0.11 eV wider.", "The band gap is direct, at the zone-boundary point k = (0.5, 0.5, −0.5). Both edges of the gap belong to the minority spin. Here k is in the reciprocal axes of the conventional cell.", "Spin–orbit coupling changes the gap by at most a third, and on average narrows the direct gaps by under a third of the least one, so the bands are taken not to be inverted by it.", "Without a U, the gap in r²SCAN of a compound with moments on an open d shell can be several times too narrow."]}, "run_times": {"relaxation_and_ground_state": ["The learned potential PET-MAD, first guess at the structure, which DFT may not use (9 atoms): 14 s on 4 vCPUs (Intel Xeon).", "r²SCAN single point, 7 runs (9 atoms): from 7 s (72 k-points, spin-polarised) to 29 s (135 k-points, spin-polarised, light settings) on 4 vCPUs (AMD EPYC), summing to 1.8 min.", "r²SCAN single point, 15 runs (spin-polarised): from 6 s (18 atoms, 72 k-points, light settings) to 18 s (18 atoms, 150 k-points) on 16 vCPUs (AMD EPYC), summing to 2.7 min.", "r²SCAN relaxation (9 atoms, 135 k-points, spin-polarised, 6 steps): 12 s on 16 vCPUs (AMD EPYC).", "r²SCAN single point with band energies, 3 runs (9 atoms, 300 k-points, spin-polarised): from 11 s (bands at 15 k-points) to 18 s (bands at 272 k-points) on 16 vCPUs (AMD EPYC), summing to 43 s.", "r²SCAN single point with band energies (9 atoms, 72 k-points, bands at 15 k-points, spin-polarised): 23 s on 4 vCPUs (Intel Xeon).", "r²SCAN+SOC single point with band energies, 2 runs (9 atoms, 72 k-points): 12 s (bands at 15 k-points) and 13 s (with a search for the band edges over many further k-points) on 16 vCPUs (AMD EPYC).", "Together these used 74 vCPU-minutes."]}}